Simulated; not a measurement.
{"formula": "Ir2B", "space_group": "P6_3/mmc", "property": "plasma frequency and Fermi velocity", "method": {"name": "r²SCAN", "program": "The DFT code and BoltzTraP2 26.3.1", "known_error": "In our tests on 28 metals, its plasma frequencies missed the measured ones by 13% in the median and were mostly too high, most of all in the magnets Fe and FeSn, at 1.7 and 2.6 times the measured."}, "notes": ["BoltzTraP2 interpolated the bands from 540 irreducible k-points. The sums over the Fermi surface are at 300 K, without spin–orbit coupling. The plasma frequency is Drude's, unscreened. All electrons are taken to have one mean free path λ, which isn't calculated. Correlations that make electrons heavier are left out."], "structure": {"cell": {"a": 2.765, "c": 10.727}, "sites": [["Ir", "4f", "1/3", "2/3", 0.6124], ["B", "2c", "1/3", "2/3", 0.25]], "relaxed_in": "r²SCAN", "starting_structure": "a calculated one, made by putting other elements into a structure from the Materials Project or the Crystallography Open Database and relaxing it with the learned potential PET-OMat"}, "values": {"plasma_frequency_eV": 7.59, "rms_fermi_velocity_1e5_m_per_s": 6.66, "resistivity_times_mean_free_path_1e-16_ohm_m2": 6.07, "lowest_plasma_frequency_eV": 6.11, "highest_plasma_frequency_eV": 8.24, "resistivity_times_mean_free_path_along_best_axis_1e-16_ohm_m2": 5.26, "resistivity_times_mean_free_path_along_worst_axis_1e-16_ohm_m2": 8.76}, "ground_state": {"method": "r²SCAN", "program": "dft", "energy_above_hull_meV_per_atom": 47, "magnetic_order": "none"}, "notes_on_the_results": {"notes": ["The plasma frequency is 8.24 eV in the ab plane and 6.11 along c, with a root mean square of 7.59.", "The resistivity times λ is 5.26 × 10⁻¹⁶ Ω m² in the ab plane and 8.76 along c, with a harmonic mean of 6.07.", "The remaining notes are on the crystal's structure and ground state.", "Another structure of this formula, one from our own calculations in space group P2_1/m, lies 47 meV per atom below the crystal."]}, "run_times": {"this_property": ["r²SCAN single point with band energies, 4 runs (6 atoms, 784 k-points): from 6 s (bands at 99 k-points) to 14 s (bands at 320 k-points) on 4 vCPUs, summing to 38 s.", "r²SCAN single point with band energies (6 atoms, 784 k-points, bands at 540 k-points): 8 s on 16 vCPUs (AMD EPYC).", "BoltzTraP2, band interpolation and Boltzmann transport, 3 runs (6 atoms, 8 bands): from 13 s (99 irreducible k-points) to 19 s (244 irreducible k-points) on 4 vCPUs (AMD EPYC), summing to 48 s.", "Together these used 7.9 vCPU-minutes."]}}